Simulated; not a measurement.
{"formula": "C2H5N3OS", "space_group": "P2_1/c", "property": "relaxed structure and formation energy", "method": {"name": "r²SCAN+rVV10", "program": "dft", "known_error": "On molecular and organic crystals with hydrogen in our tests, none with a Hubbard U, it put 14 formation energies 0.1 eV per atom below their measured enthalpies, and made volumes 5% too small, on average. Its competing phases and elements may have used any of our builds. Put on one zero, their energies agreed within 0.13 meV per atom in nine of ten, but about one magnetic run in fifty ended in another state."}, "notes": ["A learned potential took the relaxation's first steps, and DFT finished it. No distortion of lower symmetry was looked for, except any that an order of spins or orbitals brings, so the crystal may be unstable against one.", "The hull is built from a list of measured and predicted phases of these elements, in the same method. Most of those were relaxed by a learned potential and then loosely by DFT, which in a few left the potential's cell as it was.", "The formation energy leaves out zero-point energy, which matters with so much hydrogen, and in our tests those of compounds rich in N–H bonds lay 0.06 to 0.19 eV per atom below their measured enthalpies.", "The cohesive energy is relative to free atoms, and not to free molecules.", "An organic compound can lie far above the hull and still keep, since its bonds change only over high barriers.", "The groups are judged by their atoms' distances, and leave out bonds to metals.", "A label such as C1 counts that element's sites, in the structure's order.", "The formation energy is relative to graphite, H₂ molecules, O₂ molecules, N₂ molecules and orthorhombic S₈.", "Our list of phases has no other structure of this formula, so none was compared.", "In a crystal of molecules, the gap in r²SCAN+rVV10 was typically 35 to 45% narrower than by G₀W₀ in our tests."], "values": {"formation_energy_eV_per_atom": -0.265, "energy_above_hull_meV_per_atom": 169, "cohesive_energy_eV_per_atom": 4.22, "band_gap_eV": 3.95, "gap_is_direct": false, "least_direct_gap_eV": 3.98, "density_g_per_cm3": 1.63, "volume_Å3_per_atom": 10.12, "magnetic_order": "none", "covalent_groups_of_non_metals_per_formula_unit": {"C2H5N3OS": 1}, "dimensions_of_bonding": 0, "is_polar": false, "nearest_neighbours_Å": {"H–N": 1.01, "C–H": 1.1, "C–O": 1.23, "C–N": 1.32, "C–S": 1.7}, "neighbours": {"C1": "2 N at 1.32 and 1.35 Å (119° apart) and 1 S at 1.70 Å", "C2": "1 H at 1.10 Å, 1 O at 1.23 Å and 1 N at 1.35 Å (O–C–N 124°)", "H1": "1 N at 1.01 Å, facing 1 S at 2.68 Å (N–H···S 130°)", "H2": "1 N at 1.02 Å, facing 1 O at 1.84 Å (N–H···O 167°)", "H3": "1 N at 1.03 Å, facing 1 S at 2.24 Å (N–H···S 166°)", "H4": "1 N at 1.02 Å, facing 1 O at 2.04 Å (N–H···O 136°)", "H5": "1 C at 1.10 Å", "O": "1 C at 1.23 Å", "N1": "2 H at 1.01 and 1.02 Å (119° apart) and 1 C at 1.32 Å", "N2 and N3": "1 H at 1.02 to 1.03 Å, 1 C at 1.35 Å and 1 N at 1.38 Å (C–N–N 120 to 121°)", "S": "1 C at 1.70 Å"}, "lowest_mixture_of_other_formulas": [{"formula": "NH4CH2O2N", "space_group": "Ibam", "share_of_atoms": 0.458, "formation_energy_eV_per_atom": -0.731, "structure_is_from": "the Materials Project"}, {"formula": "(NH4)2S5", "space_group": "P2_1/c", "share_of_atoms": 0.25, "formation_energy_eV_per_atom": -0.3, "structure_is_from": "the Materials Project"}, {"formula": "C", "share_of_atoms": 0.108}, {"formula": "N2", "space_group": "P4_2/mnm", "share_of_atoms": 0.1, "formation_energy_eV_per_atom": -0.047, "structure_is_from": "the Materials Project"}, {"formula": "C3H6N6", "space_group": "P2_1/c", "share_of_atoms": 0.083, "formation_energy_eV_per_atom": -0.23}], "energy_above_that_mixture_meV_per_atom": 169}, "measured": ["Measured at 90 K: a = 7.236 Å, b = 7.371 Å, c = 9.477 Å and β = 98.40° (Jha et al., Acta Crystallographica B, 2020; COD 2022026). The relaxed volume is 2.9% smaller. In the measured cell, the relaxed fractional coordinates put every atom within 0.10 Å of its measured place.", "Measured: volume 10.42 Å³/atom (90 K, diffraction).", "Measured: volume 10.65 Å³/atom (293 K, diffraction)."], "structure": {"cell": {"a": 7.206, "b": 7.277, "c": 9.36, "beta": 98.34}, "sites": [["C", "4e", 0.0152, 0.2037, 0.3996], ["C", "4e", 0.4185, 0.7402, 0.7487], ["H", "4e", 0.115, 0.0129, 0.7126], ["H", "4e", 0.1311, 0.514, 0.8113], ["H", "4e", 0.1474, 0.5901, 0.5296], ["H", "4e", 0.382, 0.6317, 0.0502], ["H", "4e", 0.4426, 0.1956, 0.2297], ["O", "4e", 0.3614, 0.6281, 0.8304], ["N", "4e", 0.0084, 0.0483, 0.3258], ["N", "4e", 0.1467, 0.7202, 0.5734], ["N", "4e", 0.3182, 0.7012, 0.1242], ["S", "4e", 0.2225, 0.1916, 0.9617]], "relaxed_in": "r²SCAN+rVV10", "before_relaxation": {"source": "a measured one from the Crystallography Open Database", "space_group": "P2_1/c", "cell": {"a": 7.236, "b": 7.371, "c": 9.477, "beta": 98.4}, "sites": [["C", "4e", 0.0139, 0.2052, 0.3987], ["C", "4e", 0.4184, 0.74, 0.7501], ["H", "4e", 0.1125, 0.0093, 0.712], ["H", "4e", 0.1258, 0.5049, 0.8158], ["H", "4e", 0.1482, 0.5978, 0.536], ["H", "4e", 0.3802, 0.6375, 0.0562], ["H", "4e", 0.4497, 0.1952, 0.2298], ["O", "4e", 0.3612, 0.6307, 0.8311], ["N", "4e", 0.0073, 0.0501, 0.3276], ["N", "4e", 0.1475, 0.7178, 0.5768], ["N", "4e", 0.3187, 0.703, 0.1261], ["S", "4e", 0.2203, 0.1904, 0.9596]]}}, "notes_on_the_results": {"notes": ["The strongest bonds, judged by their lengths, form separate C₂H₅ON₃S groups, and the shortest contact between those is H–O at 1.84 Å. Between atoms other than H it is O–N at 2.84 Å.", "The relaxed crystal is itself among the listed phases, and the Materials Project or the COD lists a sample in its space group.", "No moments survive from a start with parallel spins.", "The band gap is indirect, from the zone-boundary point k = (0.5, 0.5, −0.5) to a point near k = (0.26, 0, −0.13). The least direct gap lies at the zone-boundary point k = (0.5, 0, 0). Here k is in the reciprocal axes of the conventional cell."]}, "run_times": {"relaxation_and_ground_state": ["The learned potential PET-MAD, first guess at the structure, which DFT may not use (48 atoms): 25 s on 4 vCPUs (AMD EPYC).", "r²SCAN+rVV10 single point (48 atoms, 24 k-points, spin-polarised): 11 s on 16 vCPUs (AMD EPYC).", "r²SCAN+rVV10 relaxation, 2 runs (48 atoms): 14 s (80 k-points, 2 steps) and 18 s (24 k-points, 11 steps) on 16 vCPUs (AMD EPYC).", "r²SCAN+rVV10 single point with band energies, 3 runs (48 atoms, 24 k-points): from 6 s (bands at 17 k-points) to 22 s (bands at 71 k-points) on 16 vCPUs (AMD EPYC), summing to 37 s.", "Together these used 23 vCPU-minutes."]}}